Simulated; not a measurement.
{"formula": "Li4TaNb3O12", "space_group": "R3", "property": "core-level binding energy in X-ray photoemission", "of": {"line": "Ta 4f7/2"}, "method": {"name": "HSE06 without the valence electrons' spin–orbit coupling, with a core electron taken out of one atom in a supercell of 80 atoms, and the valence electrons relaxed (ΔSCF)", "program": "dft", "known_error": "In our tests without moments, this calculation in HSE06 put 15 measured lines of elements past Ti too low by 0.4 to 2.8 eV, so only differences between one element's crystals should be set against measurements."}, "notes": ["The hole leaves the supercell charged. The DFT code adds 0.45 eV for its periodic images, with the electrons' permittivity of 4.7 to 4.9 that it gives in r²SCAN.", "Counted from the valence band's top, an energy tells as much of that top as of the atom's charge, and a spectrum that is counted from the Fermi level would lie higher.", "By the DFT code's own estimate, its PAW data for the atom with the hole could move these energies by up to 0.25 eV.", "The energies are the calculation's own, with no measured line to set their scale. In the supercell, the DFT code's search for a lower state of the electrons was off. Satellites, vibrations and surfaces are left out.", "The remaining notes are on the crystal's structure and ground state.", "In a wide-gap oxide of Ti, V, Nb, Ta, Mo or W, the gap in r²SCAN is typically 0 to 15% below the measured edge of absorption, by our tests."], "structure": {"cell": {"a": 5.137, "c": 27.725}, "sites": [["Li", "3a", 0, 0, 0], ["Li", "3a", 0, 0, 0.248], ["Li", "3a", 0, 0, 0.4984], ["Li", "3a", 0, 0, 0.7486], ["Ta", "3a", 0, 0, 0.3573], ["Nb", "3a", 0, 0, 0.1076], ["Nb", "3a", 0, 0, 0.6077], ["Nb", "3a", 0, 0, 0.8577], ["O", "9b", 0.0099, 0.3783, 0.4732], ["O", "9b", 0.0105, 0.6318, 0.723], ["O", "9b", 0.0101, 0.6316, 0.2232], ["O", "9b", 0.0108, 0.3799, 0.9732]], "relaxed_in": "r²SCAN", "starting_structure": "an ordered model of a disordered alloy, made by putting other elements into a structure from the Materials Project or the Crystallography Open Database and relaxing it with the learned potential PET-OMat"}, "values": {"binding_energy_from_the_valence_band_top_eV": 22.25, "counted_from": "the valence band's top"}, "ground_state": {"method": "r²SCAN", "program": "dft", "energy_above_hull_meV_per_atom": 1, "magnetic_order": "none"}, "notes_on_the_results": {"notes": ["The same calculation in plain r²SCAN gives 23.37 eV. Part of that difference is the core's own, and alike in all of the element's crystals."]}, "run_times": {"this_property": ["HSE06 single point (20 atoms, 36 k-points): 23 s on 16 vCPUs (AMD EPYC).", "r²SCAN DFPT permittivity and Born charges with their ground state (20 atoms, 49 k-points, further k-points of its own for the field's response): 15 s on 16 vCPUs (AMD EPYC).", "pydefect, image-charge correction: 1 s on 4 vCPUs (Intel Xeon).", "HSE06 ΔSCF core-level binding energy from a ground state and a spin-polarised core-hole run (80 atoms, 9 k-points): 25 min on 16 vCPUs (AMD EPYC).", "r²SCAN single point (20 atoms, 36 k-points): 10 s on 4 vCPUs (AMD EPYC).", "r²SCAN ΔSCF core-level binding energy from a ground state and a spin-polarised core-hole run (80 atoms, 9 k-points): 76 s on 16 vCPUs (AMD EPYC).", "Together these used 7.1 vCPU-hours."]}}